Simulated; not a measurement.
{"film": "amorphous Si₂N₂O", "guest": "Hf", "method": "Plane-wave PAW DFT in our DFT code, at Γ, in fixed periodic cells with one added atom of the guest. Many starts were proposed by a learned potential, and r²SCAN found every structure here, with a cutoff of 330 eV, coarse grids and a held total spin. Energies are single points at those structures, with a free spin and the program's search for lower electronic states, in r²SCAN, r²SCAN+rVV10 and PBEsol at 570 eV, and in HSE06 and DD-PBE0 at 510 eV. (The cutoffs are smooth, and the program's warnings quote their upper ends, 10% higher.) Another method may prefer another site, spin or path than r²SCAN's. DD-PBE0 is PBE0 with 1/ε∞ of exact exchange, here 0.3. A full shell with a wide gap was tested for a magnetic state only in r²SCAN. There is no spin–orbit coupling, and no thermal or zero-point term. A cell's highest filled and lowest empty Kohn–Sham levels are given where they lie at the guest, shifted for its images, which can put them outside the gap.", "cells": "The film is modelled by 6 periodic cells, with no surface, which were chosen from 32 for a low energy, a wide gap and few dangling bonds. First the learned potential PET-MAD-S 1.6 quenched 1 from the melt at a median rate of about 60 K/ps, with springs to keep hot anions from pairing; learned NEP potentials quenched 5 from the melt at a median rate of about 4 K/ps and a chosen density, with springs against gas molecules, and the learned PET-MAD-S 1.6 annealed those. r²SCAN, in an earlier build of our DFT code, then aged each by keeping whichever of over 100 local disturbances lowered it, and r²SCAN+rVV10 relaxed it to zero stress. This record uses 3 of them.", "check_against_measurements": "We found no measured energy of solution or charge level to check these against. Ten ions' bonds in silica, two silicate glasses and As₂Se₃ were a mean of 3.7% from those in X-ray absorption, and mostly too long, which missed our mark of 3%. The measured ions have compensating charges nearby, which these lack, and six are in a glass of another composition.", "known_errors": "Cells scatter by a median 0.14 eV, and in 10 trials another seed's first search moved the stablest energy by a mean of 0.15 eV (each about 6% of a typical one), and at worst by 0.65 eV. In cells four times as large, 9 energies at charge +1 moved by a mean of 0.02 eV (about 1%), 16 at +2 by 0.10 eV (2%), and 10 at higher charges by 0.25 eV (5%), and at worst by 0.53 eV. About a tenth of charged sites have a potential that is centred away from the guest, and can be further off. VASP's r²SCAN, at the same structures, differed from 21 energies of solution by a mean of 0.04 eV (1.5%). A search twice as hard found a site over 0.1 eV lower for 16 of 81 charges, and ended that much higher for 3. Real films have rarer and deeper sites, and other defects, than a few small cells do, and their density may differ.", "film_alone": {"atoms_in_a_cell": {"N": 44, "O": 22, "Si": 44}, "density_g_per_cm3": 2.84, "r²SCAN_permittivity_at_Γ_as_a_median_of_three_cells": {"static": 6.3, "optical": 3.3}, "gap_at_Γ_eV": {"r²SCAN": 3.74, "r²SCAN+rVV10": 3.68, "PBEsol": 3.19, "HSE06": 4.68, "DD-PBE0": 5.89}, "flaws_summed_over_these_cells": {"O with 3 bonds": 1, "Si with 5 bonds": 1, "N with 4 bonds": 1, "N with 2 bonds": 1}}, "definitions": "An energy of solution is that of moving one atom from its own crystal (hcp Hf, relaxed in each semilocal method on a dense mesh), or from the vacuum, to the lowest site found in a cell. Any electrons go to or from the middle of that method's gap. A real contact sets another Fermi level, and each eV higher adds the charge × 1 eV, so a negative energy needn't mean that the metal dissolves. A charge is the whole cell's, and needn't be the guest's oxidation state. Its images are corrected by Kumagai and Oba's scheme. Charges from 0 to +3 were tried. A learned potential relaxed over 100 starts in a cell, in its voids and its bonds, and at each charge r²SCAN relaxed the lowest few and some others. In cell 1 r²SCAN also started from low sites found there for Mg. The guest replaces no atom, so a slow reaction with the film could end lower. A charge has values only if r²SCAN leaves no loose electron, hole or spin in the film in at least half of the cells, though the film's own bonds may take up or give a pair of electrons. A level under 0 or over the gap lies in a band. Two of the film's atoms count as bonded up to 0.33 Å over their covalent radii's sum, unless both are Si, Ge, B or P and they share two or more N, O or C neighbours. A bond is listed as broken or made only if their distance also changes by over 0.5 Å, and a metal's contacts with metals, Si or Ge aren't listed.", "stablest_charge_at_mid-gap": {"r²SCAN": "0", "r²SCAN+rVV10": "0", "PBEsol": "0", "HSE06": "0", "DD-PBE0": "0"}, "its_mean_energy_of_solution_eV": {"from_its_crystal": {"r²SCAN": -1.43, "r²SCAN+rVV10": -1.57, "PBEsol": -1.13}, "from_the_free_atom": {"r²SCAN": -7.79, "r²SCAN+rVV10": -8.25, "PBEsol": -8.19, "HSE06": -7.34, "DD-PBE0": -7.39}}, "references'_moments_μB": {"the_free_atom": 2.0}, "mean_charge_levels_over_the_valence_edge_eV": {"r²SCAN": {"+3/+2": -0.27, "+2/0": 0.88}, "r²SCAN+rVV10": {"+3/+2": -0.26, "+2/0": 0.9}, "PBEsol": {"+3/+2": -0.54, "+2/0": 0.81}, "HSE06": {"+3/+2": 0.23, "+2/0": 1.55}, "DD-PBE0": {"+3/+2": 0.87, "+2/0": 2.18}}, "methods_agree_on": {"the_stablest_charge": true, "the_sign_from_its_crystal": true, "the_sign_from_the_free_atom": true}, "by_charge": {"0": {"mean_from_its_crystal_eV": {"r²SCAN": -1.43, "r²SCAN+rVV10": -1.57, "PBEsol": -1.13}, "mean_from_the_free_atom_eV": {"r²SCAN": -7.79, "r²SCAN+rVV10": -8.25, "PBEsol": -8.19, "HSE06": -7.34, "DD-PBE0": -7.39}, "r²SCAN_lowest_sites": {"cell 1": {"from_its_crystal_eV": 0.09, "film's_bonds_changed": {"broken": {"Si–N": 3, "Si–O": 1}, "made": {"Si–Si": 2}}, "neighbours_Å": "O 1.97, N 2.10, N 2.13, N 2.16, N 2.43, N 2.67, N 2.78", "cell's_moment_μB": 0}, "cell 2": {"from_its_crystal_eV": -2.52, "film's_bonds_changed": {"broken": {"Si–N": 8, "Si–O": 1}, "made": {"Si–N": 4, "Si–Si": 2}}, "neighbours_Å": "N 2.02, N 2.04, N 2.13, N 2.15, O 3.01", "cell's_moment_μB": 0, "lowest_empty_level": {"over_the_film's_valence_edge_eV": 3.0, "share_on_the_guest": 0.36}, "atoms_within_3.6_Å_of_the_guest_xyz": "N 0.79 -1.42 -1.21; N -0.72 0.95 -1.66; N -1.22 -1.64 0.59; N 1.51 1.35 0.70; Si -0.25 -2.60 -0.50; Si -1.89 2.06 -1.06; O -2.06 1.01 1.94; Si 3.09 0.66 0.36; N 3.12 -0.96 -0.23; Si 2.43 -1.43 -1.67; Si 0.18 1.43 -3.12; O 0.27 0.73 3.37"}, "cell 3": {"from_its_crystal_eV": -1.85, "film's_bonds_changed": {"broken": {"Si–N": 9, "Si–O": 4}, "made": {"Si–N": 6, "Si–O": 4, "Si–Si": 2}}, "neighbours_Å": "N 2.02, N 2.05, N 2.07, N 2.17, Si 3.05", "guest's_Bader_charge_e": 2.42, "cell's_moment_μB": 0, "lowest_empty_level": {"over_the_film's_valence_edge_eV": 2.46, "share_on_the_guest": 0.5}, "atoms_within_3.6_Å_of_the_guest_xyz": "N -0.54 1.93 0.24; N -0.04 -0.56 1.98; N 1.82 0.05 -0.98; N -1.02 -0.99 -1.64; Si -2.70 -0.86 -1.02; O -1.46 1.54 -2.14; Si -2.71 -0.48 1.33; Si -1.71 2.50 -0.87; Si -0.63 0.66 3.05; Si -0.52 -2.22 2.24; Si -1.11 0.22 -2.99; Si 3.20 -0.53 -0.09; Si 1.84 0.74 -2.58; Si 0.20 3.02 1.34; O 0.52 -3.12 1.32; N -2.15 -2.18 1.57; N -2.29 0.69 2.54; N 2.89 -1.72 1.12"}}}, "+1": {"mean_from_its_crystal_eV": {"r²SCAN": 0.1, "r²SCAN+rVV10": -0.11, "PBEsol": 0.3}, "mean_from_the_free_atom_eV": {"r²SCAN": -6.26, "r²SCAN+rVV10": -6.8, "PBEsol": -6.76, "HSE06": -5.92, "DD-PBE0": -5.99}, "r²SCAN_lowest_sites": {"cell 1": {"from_its_crystal_eV": 1.09, "charge_correction_in_that_eV": 0.36, "film's_bonds_changed": {"broken": {"Si–O": 2}, "made": {"Si–Si": 1}}, "neighbours_Å": "O 1.96, O 1.96, O 2.27, N 2.31, N 2.82", "cell's_moment_μB": 1.0, "guest's_Hirshfeld_moment_μB": 0.76, "highest_filled_level": {"over_the_film's_valence_edge_eV": 1.73, "share_on_the_guest": 0.67}, "atoms_within_3.6_Å_of_the_guest_xyz": "O 1.37 1.10 0.87; O -0.76 1.78 -0.32; O -0.06 -2.04 1.00; N -2.30 -0.07 -0.02; N -1.27 -2.09 -1.40; Si -2.35 1.68 -0.12; Si 0.81 2.37 1.74; O -0.71 1.96 2.27; Si -2.58 -0.91 -1.57; Si -1.30 -2.92 0.22; O 1.40 -1.74 -2.37; N -1.93 0.03 -2.81; O 0.84 2.73 -2.00"}, "cell 2": {"from_its_crystal_eV": -1.41, "charge_correction_in_that_eV": 0.33, "film's_bonds_changed": {"broken": {"Si–N": 1, "Si–O": 2}, "made": {"Si–Si": 1}}, "neighbours_Å": "O 1.96, O 2.04, N 2.07, N 2.78, N 3.06", "cell's_moment_μB": 1.0, "guest's_Hirshfeld_moment_μB": 0.76, "highest_filled_level": {"over_the_film's_valence_edge_eV": 1.7, "share_on_the_guest": 0.68}, "atoms_within_3.6_Å_of_the_guest_xyz": "O -0.11 -1.06 1.65; O 0.08 0.21 -2.02; N 1.97 -0.56 -0.26; N -2.63 0.48 -0.78; N -1.09 2.86 -0.01; Si 2.71 0.14 -1.63; Si 0.62 -0.95 -3.01; O 0.69 -2.39 -2.23; Si 3.06 -1.21 0.91; Si -2.62 2.17 -0.47; Si -0.39 -2.45 2.46; N 2.48 1.93 -1.53; Si -3.47 -0.42 0.52; N -2.80 -0.95 2.00; O 2.74 -0.43 2.29"}, "cell 3": {"from_its_crystal_eV": 0.61, "charge_correction_in_that_eV": 0.47, "film's_bonds_changed": {"broken": {"Si–N": 9, "Si–O": 4}, "made": {"Si–N": 6, "Si–O": 4, "Si–Si": 1}}, "neighbours_Å": "N 2.01, N 2.04, N 2.05, N 2.17", "guest's_Bader_charge_e": 2.44, "cell's_moment_μB": 1.0, "guest's_Hirshfeld_moment_μB": 0.05, "lowest_empty_level": {"over_the_film's_valence_edge_eV": -0.26, "share_on_the_guest": 0.05}, "atoms_within_3.6_Å_of_the_guest_xyz": "N -0.61 1.91 0.21; N 1.77 0.05 -1.00; N -0.10 -0.55 1.98; N -1.13 -0.96 -1.58; O -1.60 1.57 -2.19; Si -0.58 -2.19 2.21; Si -1.78 2.50 -0.88; Si -0.71 0.66 3.05; Si 3.15 -0.54 -0.12; Si 1.77 0.74 -2.61; Si -1.20 0.25 -3.00; Si -2.87 -0.93 -1.21; Si -2.88 -0.49 1.43; Si 0.11 3.01 1.33; O 0.44 -3.09 1.27; N -2.22 -2.12 1.47; N 2.82 -1.72 1.09; N -2.39 0.70 2.54"}}}, "+2": {"mean_from_its_crystal_eV": {"r²SCAN+rVV10": 0.32, "PBEsol": 0.44}, "mean_from_the_free_atom_eV": {"r²SCAN": -5.81, "r²SCAN+rVV10": -6.36, "PBEsol": -6.62, "HSE06": -5.76, "DD-PBE0": -5.86}, "r²SCAN_lowest_sites": {"cell 1": {"from_its_crystal_eV": 1.32, "charge_correction_in_that_eV": 1.24, "film's_bonds_changed": {"broken": {"Si–O": 1}}, "neighbours_Å": "O 1.91, N 2.17, N 2.54, N 2.58, O 2.68, O 2.85, O 2.90", "guest's_Bader_charge_e": 2.31, "cell's_moment_μB": 0, "highest_filled_level": {"over_the_film's_valence_edge_eV": -0.47, "share_on_the_guest": 0.24}, "lowest_empty_level": {"over_the_film's_valence_edge_eV": 1.89, "share_on_the_guest": 0.6}, "atoms_within_3.6_Å_of_the_guest_xyz": "O 1.19 0.93 1.17; N -2.06 -0.21 0.65; N -1.07 -2.18 -0.72; N -1.59 -0.05 -2.03; Si -1.97 1.59 0.59; O 0.16 -2.10 1.65; Si -2.44 -1.07 -0.91; O 1.54 -1.82 -1.55; O 0.87 2.47 -1.25; Si 0.81 2.21 2.14; Si 0.15 -2.53 -2.11; Si -1.07 -3.00 0.95; O -0.56 1.80 2.92; Si -2.17 1.54 -2.35; N -2.71 2.14 -0.89"}, "cell 2": {"from_its_crystal_eV": -1.42, "charge_correction_in_that_eV": 1.21, "film's_bonds_changed": {"broken": {"Si–N": 1, "Si–O": 2}, "made": {"Si–Si": 1}}, "neighbours_Å": "O 1.94, O 1.96, N 2.02, N 2.66, N 3.04", "cell's_moment_μB": 0, "lowest_empty_level": {"over_the_film's_valence_edge_eV": 2.24, "share_on_the_guest": 0.5}, "atoms_within_3.6_Å_of_the_guest_xyz": "O -0.37 -1.34 1.36; O -0.25 -0.33 -1.92; N 1.82 -0.81 -0.31; N -1.24 2.35 -0.11; N -2.90 0.10 -0.89; O 1.81 2.35 0.87; Si 2.55 -0.22 -1.74; N 2.23 1.54 -1.64; Si 0.36 -1.36 -3.03; Si 2.88 -1.58 0.83; Si -2.86 1.77 -0.57; O 2.50 -0.81 2.20; N 0.03 2.42 2.58"}, "cell 3": {"charge_correction_in_that_eV": 1.22, "film's_bonds_changed": {"broken": {"Si–N": 3, "Si–O": 2}, "made": {"Si–N": 3, "Si–O": 1, "Si–Si": 1}}, "neighbours_Å": "O 1.89, O 2.06, N 2.08, O 2.15, N 2.50, N 2.57, N 2.74", "cell's_moment_μB": 0, "lowest_empty_level": {"over_the_film's_valence_edge_eV": 1.58, "share_on_the_guest": 0.53}, "atoms_within_3.6_Å_of_the_guest_xyz": "O -0.64 -0.63 -1.66; O 2.06 -0.07 0.00; N 0.50 -1.93 0.61; O -1.50 1.23 0.93; N -1.97 -1.33 0.76; N 0.13 -0.25 2.55; Si -0.58 -1.79 1.85; N 0.47 1.81 -2.01; Si 2.14 -1.64 0.85; Si -0.25 0.39 -2.84; Si -2.74 0.12 1.33; O -0.42 3.26 0.14; Si -0.76 2.95 -1.43; Si -0.96 0.96 3.21; N -2.32 2.16 -1.48; Si -1.42 2.93 1.35; Si 3.39 0.09 -1.04"}}}, "+3": {"mean_from_its_crystal_eV": {"r²SCAN": 2.69, "r²SCAN+rVV10": 2.42, "PBEsol": 2.58}, "mean_from_the_free_atom_eV": {"r²SCAN": -3.67, "r²SCAN+rVV10": -4.26, "PBEsol": -4.49, "HSE06": -3.66, "DD-PBE0": -3.78}, "r²SCAN_lowest_sites": {"cell 1": {"from_its_crystal_eV": 2.83, "charge_correction_in_that_eV": 2.44, "film's_bonds_changed": {"broken": {"Si–O": 1}, "made": {"Si–O": 1}}, "neighbours_Å": "O 1.97, O 2.24, O 2.26, O 2.30, N 2.46, N 2.79", "guest's_Bader_charge_e": 2.22, "cell's_moment_μB": 1.0, "guest's_Hirshfeld_moment_μB": 0.71, "highest_filled_level": {"over_the_film's_valence_edge_eV": 0.3, "share_on_the_guest": 0.63}, "lowest_empty_level": {"over_the_film's_valence_edge_eV": 1.87, "share_on_the_guest": 0.55}, "atoms_within_3.6_Å_of_the_guest_xyz": "O -0.91 0.44 1.68; O -0.92 2.00 -0.40; O 1.22 0.24 -1.89; O -0.22 -2.23 -0.53; N 1.26 1.92 0.87; N 2.75 -0.22 0.37; Si -0.17 2.92 0.80; Si 2.80 0.45 -1.24; Si 2.46 0.89 1.68; Si -1.16 1.52 2.86; Si 1.07 -3.37 -0.40; Si -1.72 -2.98 -1.00"}, "cell 2": {"from_its_crystal_eV": 1.54, "charge_correction_in_that_eV": 2.37, "film's_bonds_changed": {"broken": {"Si–N": 1, "Si–O": 2}, "made": {"Si–Si": 1}}, "neighbours_Å": "O 1.95, O 1.96, N 2.02, N 2.63, N 3.06", "cell's_moment_μB": 1.0, "atoms_within_3.6_Å_of_the_guest_xyz": "O -0.39 -1.34 1.36; O -0.26 -0.34 -1.91; N 1.81 -0.84 -0.31; N -1.24 2.32 -0.10; N -2.93 0.05 -0.88; O 1.81 2.32 0.88; Si 2.53 -0.26 -1.74; N 2.24 1.51 -1.63; Si 0.34 -1.38 -3.03; Si 2.85 -1.61 0.83; Si -2.87 1.74 -0.55; O 2.47 -0.83 2.20; N 0.02 2.39 2.58; Si -1.14 3.06 1.51"}, "cell 3": {"from_its_crystal_eV": 3.69, "charge_correction_in_that_eV": 2.52, "film's_bonds_changed": {"broken": {"Si–N": 2, "Si–O": 1}, "made": {"Si–N": 1, "Si–O": 1}}, "neighbours_Å": "O 2.03, N 2.08, O 2.11, O 2.11, O 2.14, N 2.24", "guest's_Bader_charge_e": 2.67, "cell's_moment_μB": 1.0, "guest's_Hirshfeld_moment_μB": 0.01, "highest_filled_level": {"over_the_film's_valence_edge_eV": -1.38, "share_on_the_guest": 0.01}, "lowest_empty_level": {"over_the_film's_valence_edge_eV": 0.61, "share_on_the_guest": 0.51}, "atoms_within_3.6_Å_of_the_guest_xyz": "O -0.07 1.80 -0.95; N 1.56 -0.47 1.29; O -0.64 -1.96 -0.45; O -0.33 1.03 1.81; O 1.01 -0.73 -1.74; N -2.20 0.02 -0.44; Si -2.30 -1.64 -0.24; Si 1.15 0.60 2.56; Si 0.43 -2.35 -1.70; Si -1.53 2.22 -1.82; Si 2.29 0.30 -2.43; O -2.69 -1.77 1.31; Si -1.64 1.82 2.47; O 3.27 0.49 -1.12; Si 0.86 2.95 -1.86; Si -3.41 1.14 -0.01; O -1.89 1.07 -2.86"}}}}, "doubts": ["Some of these results are doubtful; see the notes after them."], "notes_on_the_results": {"doubts": ["No lower charge than the stablest was tried.", "At charge 0 in cell 2, the guest binds to or undoes a flaw of the cell's own (O with 3 bonds, Si with 5 bonds), which may hold some of the charge, and may be rarer in a real film.", "At charge 0 in cell 2, the charge may only just stay at the guest, as it didn't in the search's first look, which can have been at another site.", "At charge 0 in cell 3, the guest binds to or undoes a flaw of the cell's own (N with 2 bonds, N with 4 bonds), which may hold some of the charge, and may be rarer in a real film.", "At charge 0, the cells' sites rank quite differently in PBEsol than in r²SCAN, so the mean there is probably too high, and its levels unsure.", "At charge +1 in cell 2, the guest binds to or undoes a flaw of the cell's own (Si with 5 bonds), which may hold some of the charge, and may be rarer in a real film.", "At charge +1 in cell 3, the guest binds to or undoes a flaw of the cell's own (N with 2 bonds, N with 4 bonds), which may hold some of the charge, and may be rarer in a real film.", "At charge +1, the cells' sites rank quite differently in PBEsol than in r²SCAN, so the mean there is probably too high, and its levels unsure.", "At charge +2 in cell 2, the guest binds to or undoes a flaw of the cell's own (Si with 5 bonds), which may hold some of the charge, and may be rarer in a real film.", "At charge +2 in cell 3, the guest binds to or undoes a flaw of the cell's own (N with 2 bonds), which may hold some of the charge, and may be rarer in a real film.", "At charge +2, the cells' sites rank quite differently in PBEsol than in r²SCAN, so the mean there is probably too high, and its levels unsure.", "At charge +3 in cell 2, in r²SCAN, r²SCAN+rVV10, PBEsol, HSE06 and DD-PBE0, a hole lies in the film, or in a new bond between its anions.", "At charge +3 in cell 2, the guest binds to or undoes a flaw of the cell's own (Si with 5 bonds), which may hold some of the charge, and may be rarer in a real film.", "At charge +3 in cell 3, the guest binds to or undoes a flaw of the cell's own (N with 2 bonds), which may hold some of the charge, and may be rarer in a real film.", "At charge +3, the cells' sites rank quite differently in DD-PBE0 than in r²SCAN, so the mean there is probably too high, and its levels unsure."]}, "run_times": ["the guest's starting places, by geometry alone, 3 runs: 8 to 9 s each on 4 vCPUs (AMD EPYC 9755).", "relaxations with a learned potential, and not DFT, 24 runs (111 atoms): 6 to 29 s each on one shared H100.", "relaxations at each charge, in r²SCAN at the searches' cutoff, in our DFT code, 3 runs (111 atoms): 103 to 141 s each on one H100.", "relaxations at each charge, in r²SCAN at the searches' cutoff, in our DFT code, 7 runs (111 atoms): 118 to 1,028 s each on 4 vCPUs (AMD EPYC 9755).", "single points in r²SCAN, then r²SCAN+rVV10, then PBEsol, with the search for lower states, in our DFT code, 15 runs (110 to 111 atoms): 54 to 379 s each on 8 vCPUs (AMD EPYC, AMD EPYC 9755).", "single points in HSE06, then DD-PBE0, with the search for lower states, in our DFT code, 3 runs (110 atoms): 12 to 15 s each on one H200.", "relaxations of the film with the guest taken out, in r²SCAN at the searches' cutoff, in our DFT code, 3 runs (110 atoms): 316 to 409 s each on 4 vCPUs (AMD EPYC 9755).", "single points in r²SCAN, with the search for lower states, in our DFT code, 3 runs (110 atoms): 39 to 668 s each on 8 vCPUs (AMD EPYC 9755).", "single points in HSE06, then DD-PBE0, with the search for lower states, in our DFT code, 12 runs (111 atoms): 25 to 44 s each on one H100.", "the free atom in r²SCAN, in our DFT code (1 atoms): 132 s on 8 vCPUs (AMD EPYC).", "the free atom in r²SCAN+rVV10, in our DFT code (1 atoms): 177 s on 8 vCPUs (AMD EPYC).", "the free atom in PBEsol, in our DFT code (1 atoms): 54 s on 8 vCPUs (AMD EPYC).", "the free atom in HSE06, in our DFT code (1 atoms): 108 s on 8 vCPUs (AMD EPYC).", "the free atom in DD-PBE0, in our DFT code (1 atoms): 157 s on 8 vCPUs (AMD EPYC 9755).", "the guest's own crystal, relaxed in r²SCAN, in our DFT code (2 atoms): 23 s on 8 vCPUs (AMD EPYC).", "the guest's own crystal, relaxed in r²SCAN+rVV10, in our DFT code (2 atoms): 26 s on 8 vCPUs (AMD EPYC).", "the guest's own crystal, relaxed in PBEsol, in our DFT code (2 atoms): 13 s on 8 vCPUs (AMD EPYC)."]}